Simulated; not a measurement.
{"formula": "IrPt2Al3", "space_group": "P4/mmm", "property": "Mössbauer parameters", "of": {"nucleus": "193Ir"}, "method": {"name": "r²SCAN", "program": "dft", "known_error": "These runs use's own PAW data, which differ from the ground state's."}, "notes": ["Spin–orbit coupling is left out, which can move the gradients at and beside Ir and Pt. In our tests it moved some heavy elements' by next to nothing, and Bi's in Bi₂Se₃ by over half."], "values": {"sites": {"Ir": {"isomer_shift_mm_per_s": -0.15, "quadrupole_splitting_mm_per_s": 2.34, "Vzz_1e21_V_per_m2": 15.2, "asymmetry": 0, "Vzz_axis": "along c"}}}, "structure": {"cell": {"a": 2.902, "c": 10.049}, "sites": [["Ir", "1a", 0, 0, 0], ["Pt", "2g", 0, 0, 0.3303], ["Al", "1d", 0.5, 0.5, 0.5], ["Al", "2h", 0.5, 0.5, 0.1583]], "relaxed_in": "r²SCAN", "starting_structure": "a calculated one from the Alexandria database"}, "ground_state": {"method": "r²SCAN", "program": "dft", "energy_above_hull_meV_per_atom": 87, "magnetic_order": "none"}, "notes_on_the_results": {"notes": ["The parameters are for atoms at rest. Velocities are for the γ ray of 73 keV. The splitting has the sign of eQVzz, for the ground level's tabulated quadrupole moment Q of +751 mb (Stone, IAEA, INDC(NDS)-0833, 2021).", "By Löwdin's projections in the DFT code, Ir's d orbitals hold 8.20 electrons, and dxy + dx²−y² − (dxz + dyz)/2 − dz² is −0.14, with z along the axis of Vzz. These counts move charge from anions to cations, so they compare only between sites with like neighbours, and to about 0.03 electron. A positive imbalance makes Vzz more positive, but uneven p orbitals, which aren't counted, often outweigh it.", "The isomer shift is against Ir metal, from the density at the nucleus by a straight line that is fitted to the measured shifts of 7 sites. So few sites make the known error itself unsure, and five of them are complex ions, which we calculated in salts of our own choice."]}, "run_times": {"this_property": ["r²SCAN single point with electric field gradients (6 atoms, 4,704 k-points): 51 s on 4 vCPUs (Intel Xeon).", "r²SCAN single point with electric field gradients on a coarser k-mesh as a check (6 atoms, 2,312 k-points): 13 s on 4 vCPUs (Intel Xeon).", "r²SCAN single point (6 atoms, 1,014 k-points): 11 s on 4 vCPUs (AMD EPYC).", "Together these used 5.0 vCPU-minutes."]}}